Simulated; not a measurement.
{"formula": "SrZr0.5Sn0.5O3", "space_group": "I4/mcm", "property": "random alloy", "of": {"alloy": "SrZr1-xSnxO3", "x": 0.5}, "method": {"name": "r²SCAN on a special quasirandom cell of 120 atoms, at 0 K and without the entropy of mixing; the gap is HSE06's without spin–orbit coupling, self-consistent on one k-point, plus what a dense mesh adds in the end members, and with degenerate band edges averaged", "program": "The DFT code, and icet 4.0 for the arrangement", "known_error": "We have no test on such alloys, and in our tests on seven alloys with a gap and no moments, whose interaction parameters were between 0 and 0.25 eV, those lay 0.03 eV from measured or fitted values on average, usually above."}, "notes": ["The distances are means over each shared site's 6 nearest atoms in the structure that is given, and leave out any bond that the cell has formed since."], "caution": "Some of these results are doubtful; see the notes after them.", "values": {"band_gap_eV": null, "end_members_gaps_in_this_structure_eV": {"SrZrO3": 5.22, "SrSnO3": 3.49}, "mixing_energy_meV_per_atom": -12.6, "interaction_parameter_eV_per_shared_site": -0.252, "formation_energy_eV_per_atom": -3.041, "density_g_per_cm3": 5.88, "volume_Å3_per_atom": 13.6, "volume_above_vegards_law_percent": 0.1, "mean_lengths_of_the_given_structures_bonds_Å": {"Zr–O": 2.09, "Sn–O": 2.06}}, "structure": {"cell": {"a": 5.765, "c": 8.184}, "sites": [["Sr", "4b", 0, 0.5, 0.25], [{"Zr": 0.5, "Sn": 0.5}, "4c", 0, 0, 0], ["O", "4a", 0, 0, 0.25], ["O", "8h", 0.2109, 0.7109, 0]], "relaxed_in": "r²SCAN", "starting_structure": "one between the relaxed SrZrO3 and SrSnO3, both begun in the structure of SrZrO3, which is a calculated one from the Materials Project"}, "ground_state": {"method": "r²SCAN", "program": "dft", "energy_above_hull_meV_per_atom": 11}, "notes_on_the_results": {"notes": ["The cell didn't keep the structure that is given, since the atoms of one kind of site moved 0.34 Å together, so its values are those of a distorted form.", "Its gap in HSE06 has no value. Taken as they stand, this cell's levels give 5.01 eV, but that is 0.7 eV above the line between the end members' gaps, which may come from a distortion that they weren't free to make, or from so small a cell's lack of the clusters that would narrow it.", "By a learned potential, SrZrO3 would distort in this structure and gain 6 meV per atom. Its energy and volume leave that out, while the alloy's cell was free to distort, so the mixing energy may be too low, and the departure from Vegard's law may be the distortion's.", "By a learned potential, SrSnO3 would distort in this structure and gain 4 meV per atom. Its energy and volume leave that out, while the alloy's cell was free to distort, so the mixing energy may be too low, and the departure from Vegard's law may be the distortion's.", "Among measured and predicted phases the hull is of Sr2ZrSnO6 (P2_1/c), and lies 24 meV per atom below the end members in this structure, from which the mixing energy is taken.", "The structure is the supercell's average, in SrZrO3's symmetry, and the atoms lie up to 0.37 Å from its sites. A learned potential took the relaxation's first steps, and DFT finished it.", "The formation energy is relative to fcc Sr (ferromagnetic in r²SCAN, unlike the real metal; the moments lower that metal by about 8 meV per Sr atom), grey Sn, ω-Zr (lower in r²SCAN than its usual form) and O₂ molecules.", "The crystal lies 11 meV per atom above another structure of this formula, one from Alexandria in space group P2_1/c. That structure has a formation energy of −3.052 eV per atom and 13.6 Å³ per atom, and is listed with 20 atoms in its primitive cell. On its own mesh of k-points, that structure's gap is 4.9 eV in r²SCAN."]}, "run_times": {"this_property": ["r²SCAN single point, 2 runs (10 atoms): 7 s (75 k-points, spin-polarised) and 7 s (7×7×7 k-mesh) on 4 vCPUs (AMD EPYC).", "r²SCAN relaxation (10 atoms, 75 k-points, 5 steps): 8 s on 4 vCPUs (AMD EPYC).", "r²SCAN single point with band energies, 3 runs (10 atoms, 75 k-points): from 4 s (bands at 6 k-points) to 9 s (bands at 60 k-points) on 4 vCPUs (AMD EPYC), summing to 20 s.", "The learned potential PET-MAD, first guess at the structure, which DFT may not use (10 atoms): 16 s on 4 vCPUs (AMD EPYC).", "r²SCAN single point, 4 runs (10 atoms): from 6 s to 10 s (both of those: 96 k-points) on 4 vCPUs (Intel Xeon), summing to 31 s.", "r²SCAN relaxation (10 atoms, 75 k-points, 5 steps): 7 s on 4 vCPUs (Intel Xeon).", "r²SCAN relaxation (120 atoms, 2×2×2 k-mesh, 4 steps): 94 s on 16 vCPUs (Intel Xeon).", "r²SCAN single point with band energies, 4 runs (10 atoms): from 6 s (75 k-points, bands at 24 k-points) to 8 s (75 k-points, bands at 64 k-points) on 4 vCPUs (Intel Xeon), summing to 26 s.", "r²SCAN single point with band energies (120 atoms, 1 k-point, bands at 11 k-points): 1.9 min on 16 vCPUs (Intel Xeon).", "The learned potential PET-MAD, relaxations of the shaken end members, with the choice of their supercell (120 atoms): 5.2 min on 4 vCPUs (AMD EPYC).", "HSE06 single point with band energies, 4 runs (10 atoms, bands at 4 k-points): from 12 s (75 k-points) to 20 s (12 k-points) on 16 vCPUs (Intel Xeon), summing to 63 s.", "icet and the learned potential PET-MAD, search for a special quasirandom structure, and its relaxation to start DFT from (120 atoms): 1.9 min on 4 vCPUs (AMD EPYC).", "r²SCAN+SOC single point with band energies, 2 runs (10 atoms, 12 k-points, bands at 4 k-points): 12 to 13 s each on 4 vCPUs (Intel Xeon).", "HSE06 single point with unfolded bands (120 atoms, 1 k-point, bands at 4 k-points): 53 min on 16 vCPUs (Intel Xeon).", "Together these used 16 vCPU-hours.", "Its runs, timed or not, include those on its pure end members."]}}